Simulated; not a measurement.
{"formula": "Na3AsS3", "space_group": "P2_13", "property": "point defect", "of": {"defect": "Na on As's site"}, "method": {"name": "HSE06 supercell at one k-point, with the atoms held where r²SCAN left them after a search in PBEsol, and corrected for its size", "program": "VASP 6.6.1, with our DFT code for the band gap and the permittivities, and pydefect 0.10.1 for the correction", "known_error": "This sort of defect wasn't checked systematically, but donors' levels deeper than 0.1 eV were 0.3 eV from measured ones on average, and anion vacancies' 0.5 eV; it binds localised holes less deeply than our study in r²SCAN, by up to 2 eV in the widest gaps."}, "notes": ["VASP then ran HSE06 on six of the defect's structures and on the perfect cell, with the atoms held. Those are the states that were stable in r²SCAN or might become so, and the hybrid hasn't tested any other charge. The valence-band top is the perfect cell's highest level, moved by r²SCAN's step from its k-point to the true top, and the gap of 3.4 eV is HSE06's by our DFT code.", "This Na has no valence electron left to give once the defect's charge is −2, so at 0 and +2 the further holes are on the host's atoms. Only the nearest neighbours are listed, so longer bonds may be left out.", "The remaining notes are on the crystal's structure and ground state.", "The gap in r²SCAN is typically 20 to 30% too narrow, by our tests."], "caution": "Some of these results are doubtful; see the notes after them.", "structure": {"cell": {"a": 8.533}, "sites": [["Na", "4a", 0.0814, 0.0814, 0.0814], ["Na", "4a", 0.3115, 0.3115, 0.3115], ["Na", "4a", 0.8183, 0.8183, 0.8183], ["As", "4a", 0.5278, 0.5278, 0.5278], ["S", "12b", 0.0016, 0.2245, 0.3948]], "relaxed_in": "r²SCAN", "starting_structure": "a measured one from the Crystallography Open Database"}, "values": {"host_band_gap_eV": 3.43, "stable_charges": [2, 0, -2], "transition_levels": [{"charges": "+2/0", "above_valence_band_eV": 1.15, "below_conduction_band_eV": 2.28}, {"charges": "0/-2", "above_valence_band_eV": 1.78, "below_conduction_band_eV": 1.65}]}, "ground_state": {"method": "r²SCAN", "program": "our DFT code", "energy_above_hull_meV_per_atom": 0, "magnetic_order": "none"}, "notes_on_the_results": {"notes": ["Charges from +2 to −2 were calculated, in a supercell of 56 atoms whose images lie 12.1 Å apart. There, at one mean-value k-point, away from Γ, VASP relaxed 22 defect structures with PBEsol, and then, with r²SCAN, the best at each charge that the defect held. A relaxation stops, often at its first step in the second functional, once it is predicted to gain under 4 meV more in the first or 8 meV in the second, and that gain is counted. One that runs out of steps may have up to 50 meV left. The size correction (after Kumagai and Oba) uses a static permittivity of 9.9.", "As the Fermi level rises through the gap, the defect's charge goes from +2 to 0, then −2. (+2/0) lies 1.15 eV above the valence-band top and 2.28 eV below the conduction-band bottom. It takes more than one electron at once (negative U), and there the charge +1 lies 0.30 eV higher. (0/−2) lies 1.78 eV above the valence-band top and 1.65 eV below the conduction-band bottom. It takes more than one electron at once (negative U), and there the charge −1 lies 0.29 eV higher.", "Counting from the valence-band top, the study from r²SCAN's energies, in the same gap, has (+2/0) at 1.04 eV; (0/−1) unsettled at 1.33 eV; (−1/−2) at 2.04 eV. That study's energy at a charge of −1 isn't plain r²SCAN's, whose self-interaction tends to spread a carrier. The trapped hole's energy is taken from its orbital, as calculated in the same structure without that carrier.", "At a charge of −2, it has 3 S at 2.68 Å and 1 Na at 3.16 Å, where As had 3 S at 2.26 Å and 1 Na at 3.20 Å. At a charge of 0, it has 5 S at 2.66 to 3.12 Å and 1 Na at 3.09 Å, where As had 3 S at 2.26 Å, and lies 1.0 Å off the site, and one S atom has moved 0.9 Å off its site, and two S have formed a bond of 2.15 Å. At a charge of +2, it has 5 S at 2.61 to 2.96 Å and 1 Na at 3.02 Å, where As had 3 S at 2.26 Å (of which 1 S is now 3.23 Å away), and lies 1.6 Å off the site, and one S atom has moved 1.7 Å towards the defect's site, and two S have formed a bond of 2.08 Å.", "With self-interaction taken out, the study in r²SCAN traps a hole 2.04 eV from the valence-band top, at a charge of −1. Methods can differ by half an eV or more on such a carrier, even on one structure.", "HSE06 often makes so wide a gap too narrow, by a few tenths of an eV or, in the widest, by over 2 eV, so levels may lie further from one edge or both than is given, and one just inside the true gap may be missed.", "The remaining notes are on the crystal's structure and ground state.", "Learned potentials relaxed some other structures of this formula and put them higher, and DFT didn't calculate them, so one may still be lower."]}, "run_times": {"this_property": ["Our DFT code, r²SCAN single point (28 atoms, 3×3×3 k-mesh): 9 s on 4 vCPUs (Intel Xeon 6975P-C).", "Our DFT code, HSE06 single point with band energies (28 atoms, 3×3×3 k-mesh, bands at 2 k-points): 3.1 min on 16 vCPUs (Intel Xeon).", "Our DFT code, r²SCAN single point with band energies (28 atoms, 32 k-points, bands at 4 k-points): 14 s on 4 vCPUs (AMD EPYC).", "Our DFT code, r²SCAN DFPT Γ-point phonons, permittivity and Born charges with their ground state (28 atoms, 32 k-points, further k-points of its own for the field's response): 88 s on 16 vCPUs (AMD EPYC).", "pydefect, finite-size charge corrections, 32 runs: 2 to 4 s each on 4 vCPUs, summing to 97 s.", "Its runs, timed or not, include those on the perfect crystal, and the semilocal search for the defect's structures."]}}